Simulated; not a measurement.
{"formula": "Sc13Ga2", "space_group": "P-1", "property": "plasma frequency and Fermi velocity", "method": {"name": "r²SCAN", "program": "The DFT code and BoltzTraP2 26.3.1", "known_error": "In our tests on 28 metals, its plasma frequencies missed the measured ones by 13% in the median and were mostly too high, most of all in the magnets Fe and FeSn, at 1.7 and 2.6 times the measured."}, "notes": ["BoltzTraP2 interpolated the bands from 2363 irreducible k-points. The sums over the Fermi surface are at 300 K, without spin–orbit coupling. The plasma frequency is Drude's, unscreened. All electrons are taken to have one mean free path λ, which isn't calculated. Correlations that make electrons heavier are left out.", "These are the figures of the magnetic order that is given, and can change much with that order."], "caution": "The crystal's structure or ground state is in some doubt; see the notes after the results.", "structure": {"cell": {"a": 6.103, "b": 7.802, "c": 8.349, "alpha": 63.91, "beta": 89.32, "gamma": 79.74}, "sites": [["Sc", "1a", 0, 0, 0], ["Sc", "2i", 0.0369, 0.5039, 0.6999], ["Sc", "2i", 0.2311, 0.0076, 0.5768], ["Sc", "2i", 0.2539, 0.2036, 0.1595], ["Sc", "2i", 0.2755, 0.6457, 0.9653], ["Sc", "2i", 0.4415, 0.1709, 0.8191], ["Sc", "2i", 0.4756, 0.3952, 0.383], ["Ga", "2i", 0.1609, 0.7765, 0.3557]], "relaxed_in": "r²SCAN", "starting_structure": "a calculated one from the Alexandria database"}, "values": {"plasma_frequency_eV": 0.99, "rms_fermi_velocity_1e5_m_per_s": 0.96, "resistivity_times_mean_free_path_1e-16_ohm_m2": 53.0, "lowest_plasma_frequency_eV": 0.92, "highest_plasma_frequency_eV": 1.11, "resistivity_times_mean_free_path_along_best_axis_1e-16_ohm_m2": 45.0, "resistivity_times_mean_free_path_along_worst_axis_1e-16_ohm_m2": 60.2, "spin_polarisation_of_current_percent": 13}, "ground_state": {"method": "r²SCAN", "program": "dft", "energy_above_hull_meV_per_atom": 104, "magnetic_order": "ferrimagnetic", "kind_of_order_is_decided_in_this_method": false}, "notes_on_the_results": {"notes": ["The plasma frequency is 1.11 eV at 10° from [011], 0.93 at 17° from a and 0.92 at 15° from [1−11], with a root mean square of 0.99.", "The resistivity times λ is 45.0 × 10⁻¹⁶ Ω m² at 8° from [011], 56.4 at 19° from a and 60.2 at 12° from [1−11], with a harmonic mean of 53.0.", "The mean plasma frequency is 0.74 eV for the majority spin and 0.65 eV for the minority spin, which add in squares. In these sums the two spins have 0.48 and 0.46 states per eV and atom, with root-mean-square velocities of 1.01 and 0.91 × 10⁵ m/s. With one relaxation time, the current's spin polarisation is 13%, in favour of the majority spin.", "The remaining notes are on the crystal's structure and ground state.", "The magnetic order is undecided, since the lowest states are too close to rank with confidence. DFT often gives a metal weak moments that the real one lacks, so this one's may not be real."]}, "run_times": {"this_property": ["r²SCAN single point with band energies, 11 runs (15 atoms, 280 k-points, spin-polarised): from 3.8 min (bands at 338 k-points) to 14 min (bands at 591 k-points) on 16 vCPUs, summing to 91 min.", "BoltzTraP2, band interpolation and Boltzmann transport, 4 runs (15 atoms, 22 bands): from 5 s (122 irreducible k-points) to 33 s (2,363 irreducible k-points) on 4 vCPUs, summing to 49 s.", "Together these used 24 vCPU-hours."]}}